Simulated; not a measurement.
{"material": "amorphous SiO₂/largely crystalline HfO₂ with an oxide layer of Eu, at 3.6×10¹⁴ cations/cm²", "family": "thinner and thicker dipole layers between amorphous silica and largely crystalline hafnia", "design": {"dopant": "Eu", "codopant": null, "share": 50, "cations": 4}, "added_cations_1e14_per_cm2": {"Eu": 3.63}, "method": "Learned potentials made this structure. NEP89 quenched the two films, and PET-MAD relaxed them, and then, with every mass set to 25 u, melted the middle of the stack at 5000 K, held it at 3200 K for 4.5 ps, cooled it to 1400 K in 9 ps and then to 100 K, and relaxed it. r²SCAN in VASP at 420 eV (PAW, Γ point, dipole correction) then relaxed it for up to 12 steps, towards 0.12 eV/Å. Atoms tagged 0 stayed where the potentials put them, and those tagged 2 moved as one body. A threshold shift is the vacuum step of a blank, which is the same stack with a layer of HfO₂, less this stack's. The learned potential is poor for open 4f shells, so it melted Y in place of Eu, and only the DFT relaxation tells the two apart. There Eu is trivalent, with its 4f electrons held in the core, so their levels are left out of the gap. Our DFT code has no PAW file of Eu, Gd or Yb with 4f in the core, so VASP calculated these cells. The undoped ones are our DFT code's. The blank's layer has as many cations as this one. What HSE06 adds to the blank is taken from a blank with eight. No cell was tested for whether bonds still join the silica to the hafnia.", "check_against_measurements": "At this dose the method failed its check. With La, Al and Y, mean shifts from the blank were 0.165 V off, where predicting no shift gives 0.166, though the three came out in the measured order. From the stack with no layer, which wasn't the check's zero, they were 0.05 V off. The measured values were interpolated or scaled from other doses, and the other elements and quantities are unchecked at this one. No measured shift was compared for Eu.", "limits": "There is no silicon channel, gate metal or fixed charge, and the layer was put at the interface by hand. The potentials have no explicit long-range electrostatics. PET-MAD's energies favour large dipoles more than r²SCAN's do, so it probably exaggerates differences between layers. The slab's free faces can set its gap. The melt's height is fixed by an assumed volume for each oxide, which the added thickness mostly repeats.", "note": "This is one small glass. Its step scatters from glass to glass by 0.6 to 1.2 V, depending on the layer, so only the mean of many is a prediction. A state's shares are of its weight inside VASP's PAW spheres, and another division would give other shares.", "zero_of_the_shifts": "The blank only adds HfO₂ to HfO₂, which should shift nothing, yet its vacuum step lies 0.21 ± 0.05 V from that of the stack with no layer, for an unknown cause. So the zero of these shifts is unsure by about that much, and those from the blank were mostly more negative than the measured ones.", "threshold_shift_of_all_cells_V": {"mean": -0.26, "standard_error": 0.078, "cells": 127, "mean_from_the_stack_with_no_layer": -0.049}, "r2SCAN": {"vacuum_step_hafnia_less_silica_eV": 0.372, "slab_gap_eV": 3.374, "highest_filled_state_shares": {"O": 0.94, "Si": 0.0, "Hf": 0.06, "Eu": 0.0}, "lowest_empty_state_shares": {"O": 0.27, "Si": 0.07, "Hf": 0.16, "Eu": 0.51}, "threshold_shift_V": -2.224, "largest_force_left_eV_per_angstrom": 0.065, "dopants": {"Eu": {"effective_coordination_number": 4.87, "oxygen_bond_angstrom": 2.296, "share_of_its_oxygens_on_Si": 0.67, "share_of_its_oxygens_on_Hf": 0.61}}, "Si_O_Si_bridges": 39, "oxygens_on_one_Si": 18, "O_O_bonds": 0}, "structure_from_the_learned_potentials": {"cell_angstrom": [10.5, 10.5, 28.0], "elements": "O O O O Si O Si O O O O O Si O O Si Si Si O Si Si O O O Si O Si O O Si O O O Si O O O O O Si Si O O Si O O O O O Si Si O O O O O O Si Si O Si O O O Si Si O O Si O O Si O O Hf Hf O O O O O O O O O Hf Hf O Hf O Hf Hf Hf Hf O O Hf O Hf O O O O O O O O Hf Hf O Hf Hf Hf O O O Hf O O O O O O Hf O Hf O O O O O O Hf Hf O O O Hf O O O O Hf Hf Eu O Eu O Eu Eu O O O O", "tags": "1011000011011110101110010000111011011111000100010111010000001110010100101121121211222112121112222122121112122222112222212112111112122121111222121111111111", "positions_angstrom": [[3.385, 8.071, 10.059], [8.443, 6.073, 7.768], [6.587, 1.941, 10.32], [8.476, 6.278, 10.357], [9.724, 2.888, 8.249], [2.887, 0.908, 7.954], [4.263, 3.494, 6.921], [10.034, 6.24, 5.758], [0.94, 9.093, 10.032], [4.085, 5.512, 10.474], [4.219, 4.968, 6.255], [8.803, 6.153, 13.466], [3.214, 1.918, 9.252], [5.906, 7.115, 9.863], [10.23, 8.53, 14.059], [7.697, 0.242, 5.779], [4.784, 5.418, 11.93], [8.454, 5.959, 6.135], [5.748, 0.159, 12.061], [4.872, 3.298, 13.76], [7.082, 6.891, 11.017], [3.634, 6.554, 8.116], [2.22, 6.694, 5.952], [9.183, 2.031, 9.56], [1.938, 1.7, 6.867], [7.77, 4.581, 5.544], [6.352, 8.117, 6.038], [4.83, 7.526, 5.894], [7.505, 4.114, 9.315], [5.81, 0.548, 10.502], [6.944, 0.494, 15.152], [3.028, 2.708, 6.165], [8.91, 8.882, 9.023], [8.652, 5.277, 9.116], [8.655, 2.882, 7.062], [4.024, 1.963, 14.096], [7.402, 8.193, 11.838], [4.514, 0.433, 16.828], [2.061, 2.28, 10.307], [4.227, 4.44, 16.198], [7.491, 9.409, 8.422], [9.236, 10.458, 5.335], [0.541, 7.594, 7.853], [2.03, 8.21, 10.949], [6.641, 9.567, 5.306], [3.904, 3.24, 8.514], [10.012, 4.357, 8.884], [6.541, 9.941, 9.619], [6.643, 8.289, 7.621], [4.299, 6.836, 9.572], [7.864, 2.84, 10.236], [2.693, 8.982, 12.266], [7.672, 0.173, 7.413], [1.263, 6.925, 11.487], [0.144, 10.117, 7.62], [0.609, 8.67, 5.452], [5.844, 3.1, 6.75], [0.024, 8.908, 8.701], [0.727, 7.261, 6.252], [7.322, 1.73, 5.227], [9.484, 8.517, 15.545], [4.336, 4.569, 14.589], [4.568, 3.827, 12.25], [1.306, 0.767, 5.695], [0.179, 10.134, 5.99], [6.547, 9.476, 15.761], [0.671, 2.4, 7.668], [6.485, 5.557, 11.896], [3.73, 6.478, 6.519], [7.495, 7.1, 5.492], [4.254, 0.941, 10.151], [7.357, 3.101, 6.133], [1.096, 1.678, 15.012], [0.332, 4.337, 16.863], [7.328, 7.135, 22.345], [9.682, 3.696, 18.372], [8.492, 3.77, 15.134], [8.476, 1.885, 22.773], [9.914, 7.364, 16.56], [8.802, 3.637, 20.96], [9.348, 2.025, 16.66], [10.166, 9.033, 18.906], [3.225, 5.382, 22.771], [0.828, 3.632, 20.767], [0.789, 8.885, 22.726], [10.424, 0.334, 17.942], [7.297, 2.32, 16.067], [8.477, 8.883, 22.773], [5.981, 3.484, 18.698], [6.076, 3.637, 20.76], [2.98, 1.303, 16.035], [10.438, 3.242, 15.346], [0.267, 7.191, 18.418], [7.328, 3.635, 22.347], [3.231, 8.889, 22.77], [6.035, 8.887, 22.714], [4.667, 8.887, 21.24], [8.531, 3.275, 11.626], [9.919, 8.886, 21.251], [3.23, 1.886, 22.769], [6.466, 3.118, 13.967], [3.547, 3.635, 20.952], [2.17, 7.117, 18.206], [2.676, 10.117, 14.55], [1.725, 0.67, 17.47], [3.552, 7.136, 20.96], [1.369, 0.813, 12.425], [4.667, 1.887, 21.24], [7.331, 0.134, 22.346], [0.786, 1.887, 22.728], [9.919, 1.886, 21.252], [2.081, 3.634, 22.35], [5.532, 0.12, 18.481], [4.333, 6.669, 12.823], [8.8, 7.138, 20.955], [6.03, 5.386, 22.717], [2.081, 7.135, 22.351], [6.078, 7.134, 20.758], [0.83, 7.138, 20.766], [4.836, 5.223, 19.117], [3.55, 0.138, 20.953], [10.477, 3.966, 13.359], [6.893, 1.611, 17.886], [2.085, 0.135, 22.352], [9.408, 0.688, 13.078], [4.064, 6.956, 18.446], [7.807, 4.003, 18.054], [9.955, 1.869, 19.137], [4.758, 1.945, 19.157], [0.783, 5.39, 22.718], [6.687, 9.37, 17.334], [8.473, 5.388, 22.77], [4.664, 5.385, 21.242], [3.56, 8.108, 14.009], [6.035, 1.888, 22.714], [4.631, 8.812, 19.036], [9.965, 5.524, 19.138], [8.129, 4.421, 13.287], [5.633, 3.646, 16.635], [8.803, 0.135, 20.96], [0.829, 0.134, 20.771], [6.078, 0.135, 20.76], [0.582, 10.47, 14.053], [9.915, 5.389, 21.246], [0.456, 6.42, 13.38], [3.101, 3.305, 16.499], [3.46, 0.614, 12.456], [5.331, 8.841, 14.887], [0.204, 2.325, 11.624], [7.645, 9.875, 13.097], [10.029, 9.984, 16.048], [2.122, 7.065, 14.609], [7.893, 8.651, 15.118], [4.223, 5.975, 16.707]]}, "structure_after_r2SCAN": {"cell_angstrom": [10.5, 10.5, 28.0], "elements": "O O O O Si O Si O O O O O Si O O Si Si Si O Si Si O O O Si O Si O O Si O O O Si O O O O O Si Si O O Si O O O O O Si Si O O O O O O Si Si O Si O O O Si Si O O Si O O Si O O Hf Hf O O O O O O O O O Hf Hf O Hf O Hf Hf Hf Hf O O Hf O Hf O O O O O O O O Hf Hf O Hf Hf Hf O O O Hf O O O O O O Hf O Hf O O O O O O Hf Hf O O O Hf O O O O Hf Hf Eu O Eu O Eu Eu O O O O", "tags": "1011000011011110101110010000111011011111000100010111010000001110010100101121121211222112121112222122121112122222112222212112111112122121111222121111111111", "positions_angstrom": [[3.274, 7.974, 10.112], [8.443, 6.073, 7.768], [6.537, 1.904, 10.212], [8.382, 6.213, 10.386], [9.724, 2.888, 8.249], [2.887, 0.908, 7.954], [4.263, 3.494, 6.921], [10.034, 6.24, 5.758], [0.892, 9.056, 10.056], [3.948, 5.441, 10.494], [4.219, 4.968, 6.255], [8.516, 5.995, 13.53], [3.211, 1.905, 9.265], [5.818, 7.025, 9.868], [9.902, 8.447, 14.073], [7.697, 0.242, 5.779], [4.617, 5.323, 11.966], [8.454, 5.959, 6.135], [5.706, 0.144, 12.044], [4.617, 3.214, 13.837], [6.959, 6.77, 11.052], [3.634, 6.554, 8.116], [2.22, 6.694, 5.952], [9.156, 2.039, 9.556], [1.938, 1.7, 6.867], [7.77, 4.581, 5.544], [6.352, 8.117, 6.038], [4.83, 7.526, 5.894], [7.487, 4.09, 9.269], [5.785, 0.515, 10.487], [6.692, 0.412, 15.289], [3.028, 2.708, 6.165], [8.909, 8.872, 9.001], [8.63, 5.262, 9.117], [8.655, 2.882, 7.062], [3.803, 1.848, 14.153], [7.259, 8.071, 11.876], [4.154, 0.208, 16.853], [2.069, 2.208, 10.353], [3.836, 4.299, 16.258], [7.491, 9.409, 8.422], [9.236, 10.458, 5.335], [0.541, 7.594, 7.853], [1.905, 8.096, 10.984], [6.641, 9.567, 5.306], [3.904, 3.24, 8.514], [10.012, 4.357, 8.884], [6.538, 9.9, 9.627], [6.643, 8.289, 7.621], [4.214, 6.767, 9.608], [7.804, 2.818, 10.211], [2.543, 8.845, 12.317], [7.672, 0.173, 7.413], [1.081, 6.821, 11.464], [0.144, 10.117, 7.62], [0.609, 8.67, 5.452], [5.844, 3.1, 6.75], [0.024, 8.908, 8.701], [0.727, 7.261, 6.252], [7.322, 1.73, 5.227], [9.23, 8.385, 15.609], [3.982, 4.446, 14.651], [4.359, 3.741, 12.307], [1.306, 0.767, 5.695], [0.179, 10.134, 5.99], [6.264, 9.388, 15.843], [0.671, 2.4, 7.668], [6.312, 5.443, 11.893], [3.73, 6.478, 6.519], [7.495, 7.1, 5.492], [4.24, 0.89, 10.11], [7.357, 3.101, 6.133], [0.825, 1.514, 15.04], [0.006, 4.138, 17.034], [6.797, 6.89, 22.352], [9.299, 3.45, 18.457], [8.271, 3.613, 15.225], [7.945, 1.64, 22.78], [9.628, 7.162, 16.553], [8.271, 3.392, 20.967], [9.074, 1.836, 16.732], [9.743, 8.774, 18.925], [2.695, 5.136, 22.777], [0.298, 3.387, 20.774], [0.258, 8.64, 22.732], [10.136, 0.102, 18.069], [7.029, 2.239, 16.231], [7.946, 8.638, 22.78], [5.541, 3.231, 18.738], [5.546, 3.392, 20.767], [2.657, 1.145, 16.108], [10.184, 3.07, 15.488], [-0.169, 6.925, 18.471], [6.798, 3.39, 22.353], [2.701, 8.644, 22.776], [5.505, 8.642, 22.721], [4.137, 8.642, 21.246], [8.365, 3.214, 11.655], [9.389, 8.641, 21.258], [2.7, 1.641, 22.776], [6.215, 3.081, 14.06], [3.017, 3.39, 20.959], [1.727, 6.85, 18.282], [2.425, 9.98, 14.6], [1.399, 0.58, 17.553], [3.021, 6.891, 20.967], [1.212, 0.647, 12.455], [4.136, 1.642, 21.246], [6.8, -0.111, 22.353], [0.256, 1.642, 22.734], [9.388, 1.641, 21.259], [1.55, 3.389, 22.356], [5.117, -0.11, 18.535], [4.144, 6.549, 12.885], [8.27, 6.893, 20.961], [5.5, 5.141, 22.724], [1.55, 6.89, 22.357], [5.547, 6.889, 20.765], [0.299, 6.893, 20.773], [4.354, 4.958, 19.139], [3.02, -0.107, 20.96], [10.252, 3.84, 13.484], [6.457, 1.402, 17.956], [1.555, -0.11, 22.358], [9.266, 0.626, 13.089], [3.618, 6.729, 18.531], [7.42, 3.67, 17.987], [9.48, 1.602, 19.186], [4.302, 1.717, 19.167], [0.253, 5.145, 22.725], [6.322, 9.194, 17.416], [7.943, 5.143, 22.776], [4.134, 5.14, 21.248], [3.341, 7.998, 14.068], [5.504, 1.643, 22.72], [4.154, 8.601, 19.057], [9.414, 5.307, 19.17], [7.922, 4.244, 13.385], [5.219, 3.476, 16.701], [8.273, -0.11, 20.967], [0.299, -0.111, 20.777], [5.548, -0.11, 20.767], [0.398, 10.322, 14.082], [9.384, 5.144, 21.252], [0.211, 6.294, 13.405], [2.694, 3.161, 16.506], [3.348, 0.519, 12.436], [5.099, 8.773, 14.875], [0.096, 2.277, 11.724], [7.505, 9.763, 13.188], [9.847, 9.81, 16.133], [1.868, 7.013, 14.663], [7.633, 8.565, 15.244], [3.828, 5.837, 16.764]]}, "run_times": ["melt and quench of 2 cells with the learned potential PET-MAD, 64 runs (154 atoms): 1,886 to 5,614 s each on 4 vCPUs (AMD EPYC, Intel Xeon).", "r²SCAN relaxation in VASP, 127 runs (154 atoms): 874 to 3,984 s each on 16 vCPUs (AMD EPYC, Intel Xeon).", "HSE06 single point in VASP, 4 runs (154 atoms): 1,485 to 1,872 s each on 16 vCPUs (AMD EPYC, Intel Xeon)."]}